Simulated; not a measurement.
{"material": "amorphous SiO₂/largely crystalline HfO₂ with an oxide layer of 75% Dy and 25% Ca", "family": "dipole layers between amorphous silica and largely crystalline hafnia", "design": {"dopant": "Ca", "codopant": "Dy", "share": 75}, "added_cations_1e14_per_cm2": {"Ca": 1.81, "Dy": 5.44}, "method": "Learned potentials made this structure. NEP89 quenched the two films, and PET-MAD relaxed them, and then, with every mass set to 25 u, melted the middle of the stack at 5000 K, held it at 3200 K for 4.5 ps, cooled it to 1400 K in 9 ps and then to 100 K, and relaxed it. r²SCAN in our DFT code at 500 eV (PAW, Γ point, dipole correction) then relaxed it for up to 12 steps, towards 0.12 eV/Å. Atoms tagged 0 stayed where the potentials put them, and those tagged 2 moved as one body. The undoped stacks' and crystalline oxides' values were calculated beforehand in our DFT code, with the same PAW files. A threshold shift is the vacuum step of a blank, which is the same stack with a layer of HfO₂, less this stack's. The learned potential is poor for open 4f shells, so it melted Y in place of Dy, and only the DFT relaxation tells the two apart. There Dy is trivalent, with its 4f electrons held in the core, so their levels are left out of the gap.", "check_against_measurements": "This method missed its check: for six elements, differences between mean shifts were 0.32 V off, where 0.25 was allowed and predicting no change gives 0.44. That supports a large change's direction, and not its size. The other quantities are unchecked. No measured shift was compared for Ca. Measured with Dy alone, in other stacks: about −0.25 V from a 1 nm cap, of which an unknown share reached the interface (Van Elshocht et al., Journal of Vacuum Science and Technology B 27, 209, 2009).", "limits": "There is no silicon channel, gate metal or fixed charge, and the layer was put at the interface by hand. The potentials have no explicit long-range electrostatics. PET-MAD's energies favour large dipoles more than r²SCAN's do, so it probably exaggerates differences between layers. The slab's free faces can set its gap. The melt's height is fixed by an assumed volume for each oxide, which the added thickness mostly repeats.", "note": "This is one small glass. Its step scatters from glass to glass by 0.6 to 1.2 V, depending on the layer, so only the mean of many is a prediction. A state's shares are as our DFT code divides it among the atoms, and another division would give other shares.", "caution": "Some of these results are doubtful; see the notes after them.", "zero_of_the_shifts": "The blank only adds HfO₂ to HfO₂, which should shift nothing, yet its vacuum step lies 0.26 ± 0.05 V from that of the stack with no layer, for an unknown cause. So the zero of these shifts is unsure by about that much, and those from the blank were mostly more negative than the measured ones.", "threshold_shift_of_all_cells_V": {"mean": -0.595, "standard_error": 0.078, "cells": 128, "mean_from_the_stack_with_no_layer": -0.33}, "r2SCAN": {"vacuum_step_hafnia_less_silica_eV": -0.964, "slab_gap_eV": 4.068, "highest_filled_state_shares": {"Si": 0.0, "O": 0.95, "Hf": 0.05, "Dy": 0.0, "Ca": 0.0}, "lowest_empty_state_shares": {"Si": 0.0, "O": 0.46, "Hf": 0.53, "Dy": 0.01, "Ca": 0.0}, "threshold_shift_V": -1.058, "largest_force_left_eV_per_angstrom": 0.105, "dopants": {"Ca": {"effective_coordination_number": 5.22, "oxygen_bond_angstrom": 2.36, "share_of_its_oxygens_on_Si": 0.33, "share_of_its_oxygens_on_Hf": 0.67}, "Dy": {"effective_coordination_number": 5.38, "oxygen_bond_angstrom": 2.264, "share_of_its_oxygens_on_Si": 0.71, "share_of_its_oxygens_on_Hf": 0.38}}, "Si_O_Si_bridges": 40, "oxygens_on_one_Si": 16, "O_O_bonds": 0}, "structure_from_the_learned_potentials": {"cell_angstrom": [10.5, 10.5, 29.0], "elements": "Si O Si O Si O Si Si O O O Si O Si O O O Si O O O O Si O Si O O O O Si O O O O O O Si Si Si Si Si O O O O O Si O O O O O O O O O Si O O O Si Si O O O Si O Si O O Si Si O O Hf Hf O O Hf O Hf O O O O Hf Hf O Hf O Hf O O Hf O O O O O Hf O Hf O O O O Hf O O O O Hf O O Hf O O Hf Hf O O Hf O Hf Hf O Hf O O O Hf O O O Hf O O O O O O Hf Hf O Dy Dy O Ca Dy O Dy O Dy O O O O O Dy O Ca O O", "tags": "0101000011111101111111011001100100101110100001111000001000010100110100101212211221211221122211122111212111112212111122111222121212212212221212221111111111111111111", "positions_angstrom": [[3.743, 9.258, 7.23], [6.218, 2.769, 10.598], [0.996, 9.025, 6.388], [4.7, 0.576, 10.325], [5.669, 6.847, 7.396], [3.729, 0.395, 7.443], [1.188, 6.043, 6.069], [9.689, 3.949, 5.838], [5.51, 8.887, 11.667], [2.876, 5.354, 10.871], [4.564, 8.774, 20.237], [8.738, 1.5, 9.292], [1.336, 7.351, 10.138], [3.6, 4.271, 11.833], [6.398, 7.084, 8.821], [1.78, 10.381, 14.979], [8.014, 3.397, 12.318], [5.7, 2.437, 16.023], [0.791, 5.751, 12.323], [9.035, 0.822, 10.706], [6.853, 6.879, 13.114], [2.554, 3.901, 13.121], [3.985, 4.706, 6.19], [9.738, 0.628, 14.648], [4.662, 10.267, 11.736], [5.349, 4.508, 5.265], [6.988, 3.467, 7.098], [8.673, 3.113, 9.721], [1.349, 1.385, 12.229], [10.188, 5.199, 8.503], [9.614, 4.097, 7.465], [0.462, 9.618, 12.771], [8.946, 6.193, 8.788], [3.477, 3.138, 6.429], [4.949, 4.727, 12.476], [4.702, 2.614, 8.51], [7.555, 3.631, 10.77], [6.928, 8.191, 12.143], [4.833, 2.186, 10.072], [4.295, 1.884, 7.126], [1.095, 4.672, 13.517], [2.595, 9.152, 6.081], [4.532, 5.652, 7.441], [8.241, 4.316, 5.132], [0.747, 9.041, 7.999], [3.677, 2.86, 11.013], [1.346, 5.865, 10.786], [7.816, 7.752, 10.831], [0.399, 4.855, 9.924], [8.18, 1.117, 6.094], [0.695, 7.567, 5.722], [9.844, 1.242, 8.103], [0.072, 10.287, 5.9], [0.232, 5.026, 5.251], [1.448, 9.927, 10.257], [2.716, 5.594, 5.665], [6.854, 4.629, 5.947], [5.634, 1.477, 6.314], [7.288, 1.22, 8.505], [10.475, 3.532, 13.741], [9.772, 1.103, 6.452], [0.32, 9.862, 14.402], [5.046, 8.304, 6.893], [3.22, 8.6, 8.623], [7.277, 5.208, 10.54], [7.647, 6.565, 9.718], [6.85, 6.189, 6.457], [1.701, 8.676, 9.257], [0.929, 5.877, 7.68], [10.278, 2.436, 5.654], [1.56, 10.334, 11.793], [7.044, 1.832, 7.009], [1.649, 6.931, 19.147], [3.088, 3.058, 21.855], [4.732, 8.176, 16.889], [1.839, 6.55, 23.442], [5.942, 4.805, 23.865], [8.987, 2.775, 17.555], [10.08, 10.037, 19.355], [0.693, 4.801, 23.868], [1.84, 3.052, 23.441], [9.576, 1.393, 20.189], [8.337, 3.052, 21.856], [1.463, 10.284, 19.587], [7.904, 9.607, 16.076], [9.751, 8.3, 22.337], [7.089, 3.053, 23.442], [3.17, 1.568, 18.455], [6.382, 9.934, 19.986], [0.695, 8.301, 23.862], [4.502, 8.304, 22.337], [5.616, 10.054, 22.052], [6.937, 4.018, 19.64], [2.086, 0.83, 16.898], [3.257, 4.22, 18.216], [0.694, 1.303, 23.864], [8.336, 6.556, 21.855], [3.093, 9.511, 17.54], [0.143, 0.497, 17.366], [3.383, 6.039, 18.981], [3.136, 4.806, 23.814], [6.612, 6.061, 19.932], [0.365, 6.549, 22.052], [8.102, 10.462, 18.572], [7.135, 8.177, 19.986], [10.348, 8.459, 15.007], [3.345, 10.222, 19.499], [8.108, 6.37, 18.633], [0.367, 3.053, 22.051], [3.086, 10.052, 21.854], [5.403, 3.813, 15.227], [9.752, 4.801, 22.338], [9.866, 8.298, 20.308], [6.669, 7.432, 16.42], [8.751, 0.828, 16.648], [4.735, 8.9, 15.127], [8.386, 1.306, 23.813], [1.838, 10.051, 23.439], [7.704, 8.318, 17.881], [9.791, 4.731, 20.128], [0.02, 5.735, 17.388], [9.752, 1.303, 22.338], [5.944, 1.303, 23.867], [7.088, 6.553, 23.44], [4.574, 2.99, 19.174], [3.136, 8.303, 23.812], [8.725, 3.162, 19.567], [3.136, 1.304, 23.807], [5.276, 6.751, 18.646], [8.383, 4.804, 23.81], [4.502, 4.804, 22.338], [5.808, 9.518, 18.084], [8.387, 8.303, 23.814], [8.336, 10.054, 21.856], [10.168, 6.554, 19.178], [5.616, 3.053, 22.053], [3.087, 6.553, 21.855], [5.945, 8.306, 23.864], [4.914, 1.105, 20.183], [0.363, 10.052, 22.052], [8.411, 5.426, 14.979], [4.504, 1.303, 22.336], [7.09, 10.053, 23.443], [5.615, 6.555, 22.05], [3.034, 1.562, 13.86], [8.246, 7.614, 14.786], [5.099, 0.772, 12.933], [1.218, 7.491, 16.59], [6.743, 4.746, 13.641], [4.61, 1.302, 15.563], [9.635, 1.772, 12.586], [3.348, 6.657, 16.946], [9.906, 4.323, 15.975], [7.162, 1.756, 15.605], [5.683, 2.672, 17.62], [3.103, 9.981, 12.232], [1.286, 5.376, 14.96], [7.602, 9.236, 13.203], [6.174, 10.326, 14.636], [2.146, 2.445, 15.754], [3.228, 4.537, 15.951], [4.632, 4.858, 20.243], [9.757, 8.37, 17.884]]}, "structure_after_r2SCAN": {"cell_angstrom": [10.5, 10.5, 29.0], "elements": "Si O Si O Si O Si Si O O O Si O Si O O O Si O O O O Si O Si O O O O Si O O O O O O Si Si Si Si Si O O O O O Si O O O O O O O O O Si O O O Si Si O O O Si O Si O O Si Si O O Hf Hf O O Hf O Hf O O O O Hf Hf O Hf O Hf O O Hf O O O O O Hf O Hf O O O O Hf O O O O Hf O O Hf O O Hf Hf O O Hf O Hf Hf O Hf O O O Hf O O O Hf O O O O O O Hf Hf O Dy Dy O Ca Dy O Dy O Dy O O O O O Dy O Ca O O", "tags": "0101000011111101111111011001100100101110100001111000001000010100110100101212211221211221122211122111212111112212111122111222121212212212221212221111111111111111111", "positions_angstrom": [[3.743, 9.258, 7.23], [6.295, 2.8, 10.552], [0.996, 9.025, 6.388], [4.782, 0.595, 10.243], [5.669, 6.847, 7.396], [3.729, 0.395, 7.443], [1.188, 6.043, 6.069], [9.689, 3.949, 5.838], [5.61, 8.946, 11.598], [2.942, 5.359, 10.754], [4.849, 8.883, 20.047], [8.744, 1.518, 9.284], [1.356, 7.393, 10.13], [3.719, 4.348, 11.76], [6.398, 7.084, 8.821], [1.984, 10.501, 14.845], [8.103, 3.419, 12.287], [5.945, 2.592, 15.905], [0.91, 5.814, 12.274], [9.061, 0.858, 10.697], [6.978, 7.018, 13.046], [2.695, 3.992, 13.06], [3.985, 4.706, 6.19], [9.941, 0.743, 14.551], [4.763, 10.317, 11.668], [5.349, 4.508, 5.265], [6.988, 3.467, 7.098], [8.712, 3.142, 9.678], [1.477, 1.506, 12.11], [10.188, 5.199, 8.503], [9.614, 4.097, 7.465], [0.582, 9.747, 12.675], [8.946, 6.193, 8.788], [3.477, 3.138, 6.429], [5.066, 4.837, 12.379], [4.702, 2.614, 8.51], [7.621, 3.662, 10.751], [7.05, 8.304, 12.057], [4.908, 2.204, 10.057], [4.295, 1.884, 7.126], [1.237, 4.739, 13.454], [2.595, 9.152, 6.081], [4.532, 5.652, 7.441], [8.241, 4.316, 5.132], [0.747, 9.041, 7.999], [3.79, 2.882, 11.036], [1.415, 5.892, 10.729], [7.901, 7.82, 10.744], [0.426, 4.878, 9.915], [8.18, 1.117, 6.094], [0.695, 7.567, 5.722], [9.844, 1.242, 8.103], [0.072, 10.287, 5.9], [0.232, 5.026, 5.251], [1.522, 10.01, 10.181], [2.716, 5.594, 5.665], [6.854, 4.629, 5.947], [5.634, 1.477, 6.314], [7.288, 1.22, 8.505], [10.62, 3.603, 13.679], [9.772, 1.103, 6.452], [0.514, 9.981, 14.307], [5.046, 8.304, 6.893], [3.22, 8.6, 8.623], [7.341, 5.251, 10.578], [7.666, 6.592, 9.706], [6.85, 6.189, 6.457], [1.713, 8.708, 9.248], [0.929, 5.877, 7.68], [10.278, 2.436, 5.654], [1.677, 10.452, 11.701], [7.044, 1.832, 7.009], [1.938, 7.049, 18.945], [3.406, 3.178, 21.665], [5.002, 8.309, 16.696], [2.157, 6.67, 23.251], [6.26, 4.925, 23.675], [9.24, 2.914, 17.414], [10.35, 10.164, 19.186], [1.01, 4.921, 23.678], [2.158, 3.173, 23.251], [9.9, 1.525, 20.012], [8.655, 3.172, 21.665], [1.746, 10.296, 19.342], [8.128, 9.756, 15.924], [10.069, 8.421, 22.147], [7.407, 3.173, 23.252], [3.366, 1.707, 18.362], [6.682, 10.076, 19.791], [1.013, 8.421, 23.672], [4.82, 8.425, 22.147], [5.934, 10.174, 21.862], [7.267, 4.182, 19.493], [2.32, 0.935, 16.788], [3.524, 4.35, 18.024], [1.012, 1.423, 23.674], [8.654, 6.676, 21.665], [3.41, 9.664, 17.353], [0.372, 0.629, 17.224], [3.681, 6.168, 18.779], [3.453, 4.926, 23.623], [6.896, 6.2, 19.751], [0.683, 6.669, 21.862], [8.356, 10.608, 18.428], [7.412, 8.313, 19.819], [10.56, 8.57, 14.893], [3.632, 10.325, 19.341], [8.389, 6.513, 18.465], [0.685, 3.173, 21.861], [3.404, 10.172, 21.664], [5.642, 3.993, 15.157], [10.07, 4.921, 22.148], [10.156, 8.418, 20.127], [6.943, 7.543, 16.251], [8.974, 0.97, 16.531], [5.013, 9.034, 14.937], [8.704, 1.426, 23.623], [2.156, 10.171, 23.248], [7.972, 8.436, 17.71], [10.127, 4.849, 19.95], [0.241, 5.885, 17.222], [10.07, 1.424, 22.147], [6.262, 1.423, 23.677], [7.406, 6.674, 23.25], [4.78, 3.111, 19.029], [3.454, 8.423, 23.622], [9.03, 3.302, 19.42], [3.454, 1.425, 23.616], [5.569, 6.882, 18.454], [8.701, 4.924, 23.62], [4.82, 4.924, 22.148], [6.094, 9.63, 17.896], [8.705, 8.424, 23.623], [8.654, 10.175, 21.666], [10.452, 6.684, 19.02], [5.933, 3.174, 21.863], [3.404, 6.674, 21.665], [6.262, 8.426, 23.674], [5.219, 1.223, 19.995], [0.681, 10.172, 21.861], [8.625, 5.584, 14.786], [4.822, 1.423, 22.146], [7.408, 10.173, 23.252], [5.933, 6.675, 21.86], [3.214, 1.669, 13.736], [8.453, 7.76, 14.629], [5.229, 0.854, 12.814], [1.458, 7.588, 16.418], [6.908, 4.894, 13.539], [4.867, 1.47, 15.405], [9.768, 1.842, 12.534], [3.621, 6.789, 16.754], [10.034, 4.465, 15.874], [7.412, 1.939, 15.46], [5.93, 2.769, 17.511], [3.204, 10.058, 12.148], [1.454, 5.462, 14.874], [7.778, 9.374, 13.046], [6.418, 10.506, 14.495], [2.408, 2.531, 15.633], [3.44, 4.653, 15.778], [4.91, 4.984, 20.052], [10.017, 8.512, 17.715]]}, "notes_on_the_results": {"known_limit": "Where our DFT code holds a lanthanide's 4f shell in the core, it uses pslibrary's PAW files with an added f projector. That projector was set by agreement with VASP, so a repeat in VASP isn't wholly independent. "}, "run_times": ["melt and quench of 2 cells with the learned potential PET-MAD, 64 runs (163 atoms): 2,611 to 8,496 s each on 4 vCPUs (AMD EPYC, Intel Xeon).", "r²SCAN relaxation in our DFT code, 128 runs (163 atoms): 133 to 1,072 s each on 16 vCPUs (AMD EPYC, Intel Xeon).", "HSE06 single point in our DFT code, 4 runs (163 atoms): 507 to 1,267 s each on 16 vCPUs (AMD EPYC, Intel Xeon)."]}